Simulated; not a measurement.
{"subject": "Diffusion of one Zr adatom at an A step (with a square microfacet) of Mg(0001)", "series": ["Adatoms at an A step (with a square microfacet) of Mg(0001), in which the adatom changes", "Zr adatoms at an A step (with a square microfacet) of metals' close-packed faces, in which the substrate's metal changes"], "substrate": "The cell has Mg₁₀₈ and one adatom, in 9.53 × 22.60 Å at 90°, and is 26.3 Å high. It was cut from the hcp crystal (a = 3.177 Å in r²SCAN+rVV10, and r²SCAN+rVV10's c/a of 1.618), with close-packed rows along x, and its lowest 54 atoms are held. The slab is the vicinal (1 0 -1 8) face, whose straight steps have no kinks and lie only four or five rows apart. The clean slab was relaxed in each semilocal method, also from one random shake, which found nothing lower by over 0.02 eV. No other reconstruction was tried, whatever the real face does.", "method": {"r²SCAN+rVV10": "Plane-wave PAW in the DFT code, with a cutoff of 450 eV (the middle of a smooth one), 4 × 2 k-points shifted off Γ, Gaussian smearing of 0.15 eV extrapolated to zero, and a dipole correction. Spin is collinear, with a free moment. Each site and saddle is converged to 0.03 eV/Å on DFT's own forces, and each saddle's DFT curvature along its path is negative or nearly zero, unless a doubt says otherwise. Forces had an SCF tolerance of 1e-6 eV an atom, which is looser than the default. Each energy had the default, and the program's search for lower electronic states.", "PBEsol": "Converged in the same way at its own lattice constant (-0.0%), with a cutoff of 420 eV. r²SCAN+rVV10's points didn't give its barriers, so it had a search of its own, from those paths.", "RPBE": "Converged in the same way at its own lattice constant (+1.7%), with a cutoff of 420 eV. Its points began at r²SCAN+rVV10's, and it had no search of its own for other sites or paths.", "search": "The learned potential PET-MAD-S v1.6.0 and then PET-OMat-S v1.0.0, corrected to this case's 37 r²SCAN+rVV10 points, proposed the structures. From 22 unlike places it found 4 sites and traced 4 paths between sites, and 2 exchanges with one surface atom, of which DFT followed the lowest if it came within about 0.6 eV of the hops. Every energy here is DFT's, but which sites a saddle joins, and the stability of each point in other directions, rest on that corrected potential.", "left_out": "The energies have no zero-point or thermal part, and no spin–orbit coupling. The cell is neutral, and the surface has no defects but those named."}, "known_errors": ["Against 5 measured barriers along steps, r²SCAN+rVV10's median error is 35% (0.27 eV), and against 10 measured Ehrlich–Schwoebel barriers it is 0.15 eV (120% of their mean size), with 0.68 eV the worst. PBEsol's are 39% and 136%, and RPBE's 30% and 98%. Always guessing the median measured value would err by 18% and 0.05 eV (44%), so both miss our marks. It was noticed afterwards that one measured descent probably counts from a trap at the step's brink. Counted so, r²SCAN+rVV10's median error falls to 0.10 eV (85%), which still misses. Real steps have kinks, at which descent can be easier. On flat faces, mostly of metals, r²SCAN+rVV10's barriers have a median error of 26% against 87 measurements, which misses our mark of 20%.", "Against 26 measured adsorption energies of metal atoms, nearly all on metals, r²SCAN+rVV10's median error is 26% (0.53 eV; always guessing the measured median gives 15%), and it binds too strongly in 21. That misses our mark of 10%.", "A harder search from other starts, begun on another potential, was made for 7 random cases of this sort (1 slower one had not ended, and may do worse). It changed none of 27 barriers by over 0.03 eV, and 1 more had a value in only one of the searches. Rearranged structures are only met by chance, and it met one over 0.1 eV below the usual search's lowest in none of those cases.", "In 4 random cases at steps, one more layer with a finer k-mesh and more vacuum changed barriers by a mean of 0.02 eV (4% of their mean size) and at most 0.05 eV, and adsorption energies by a mean of 0.01 eV (1% or less of their mean size) and at most 0.01 eV. It changed one case's Ehrlich–Schwoebel barriers by more, from +0.09 to -0.06 eV by a hop, and from -0.07 to -0.16 by exchange. Wider terraces weren't tried. "], "meanings": "An adsorption energy is from the clean slab and the free atom, and is negative where the atom binds. The terrace's hop runs along the step, between the first and second rows behind the edge's own. A barrier for descending counts from the lowest site at the brink, or from the terrace's if the brink has none. An Ehrlich–Schwoebel barrier is the descent's saddle less that of the terrace's hop. In an exchange the adatom takes the place of an atom of the edge, and pushes it out to the step's foot. Exchange on the terrace and along the foot isn't covered, though on some (100) faces it is the terrace's easier move.", "doubts": ["Some of these results are doubtful; see the notes after them."], "energies_eV": {"barrier for hopping on the terrace": {"r²SCAN+rVV10": 0.107, "PBEsol": 0.184, "RPBE": 0.115}, "barrier for hopping along the step's foot": {"r²SCAN+rVV10": 0.258, "RPBE": 0.262}, "barrier for descending by a hop": {"r²SCAN+rVV10": 0.869, "PBEsol": 1.012, "RPBE": 0.841}, "Ehrlich–Schwoebel barrier, by a hop": {"r²SCAN+rVV10": 0.718, "PBEsol": 0.782, "RPBE": 0.68}, "barrier for descending by exchange": {"r²SCAN+rVV10": 0.07, "PBEsol": 0.108, "RPBE": 0.056}, "Ehrlich–Schwoebel barrier, by exchange": {"r²SCAN+rVV10": -0.081, "PBEsol": -0.122, "RPBE": -0.105}, "energy at the step's foot, from the terrace": {"r²SCAN+rVV10": -0.891, "PBEsol": -0.914, "RPBE": -0.848}, "adsorption energy at the step's foot": {"r²SCAN+rVV10": -3.542, "PBEsol": -4.152, "RPBE": -3.354}, "adsorption energy in the rearranged structure": {"r²SCAN+rVV10": -4.243}}, "not_found": ["PBEsol has no barrier for hopping along the step's foot, as it didn't converge on a saddle at the top of the path."], "agreement_between_methods": ["The barrier for hopping along the step's foot spans 0.004 eV among these 2 methods, or 2% of their mean size.", "The adsorption energy at the step's foot spans 0.798 eV among these 3 methods, or 22% of their mean size.", "Of descent by a hop and descent by exchange, descent by exchange is lower in r²SCAN+rVV10, PBEsol and RPBE.", "They agree on the sign of each energy that more than one of them gives."], "rates_per_second": {"about": "At 25, 100, 250 and 400 °C, for crossing one copy of that saddle from the site that its barrier counts from, by transition-state theory with no tunnelling or recrossing. Every method takes r²SCAN+rVV10's prefactors, which treat the adatom alone, on a held slab, as a quantum harmonic oscillator. The prefactors haven't been checked against measurements, and an error of 0.1 eV in a barrier changes a rate 49-fold at 25 °C and 5.6-fold at 400 °C.", "hopping on the terrace": {"prefactor": "1.6e12, 1.6e12, 1.6e12, 1.6e12 (from vibrations of 1.3, 1.5 and 4.3 THz at the site, and 1.5 and 3.7 THz across the saddle)", "note": "The barrier is under 3 kT from 250 °C in r²SCAN+rVV10 and RPBE. The motion is then no longer by separate hops, and the rate is only a scale.", "r²SCAN+rVV10": "2.4e10, 5.6e10, 1.4e11, 2.5e11", "PBEsol": "1.2e9, 5.1e9, 2.6e10, 6.5e10", "RPBE": "1.8e10, 4.4e10, 1.2e11, 2.1e11", "fastest_over_slowest": "20, 11, 5.5, 3.8"}, "hopping along the step's foot": {"prefactor": "2.1e12, 2.1e12, 2.1e12, 2.1e12 (from vibrations of 2.2, 2.9 and 3.4 THz at the site, and 2.8 and 3.6 THz across the saddle)", "r²SCAN+rVV10": "9.3e7, 7.0e8, 6.9e9, 2.5e10", "RPBE": "7.9e7, 6.1e8, 6.3e9, 2.3e10", "fastest_over_slowest": "1.2, 1.1, 1.1, 1.1"}, "descending by a hop": {"prefactor": "1.7e12, 1.7e12, 1.7e12, 1.7e12 (from vibrations of 1.4, 1.6 and 4.3 THz at the site, and 2.0 and 2.9 THz across the saddle)", "r²SCAN+rVV10": "3.4e-3, 3.0e0, 7.0e3, 5.1e5", "PBEsol": "1.3e-5, 3.6e-2, 2.9e2, 4.4e4", "RPBE": "1.0e-2, 7.3e0, 1.3e4, 8.3e5", "fastest_over_slowest": "7.8e2, 2.0e2, 44, 19"}, "descending by exchange": {"prefactor": "1.6e12, 1.6e12, 1.6e12, 1.6e12 (assumed to be that for hopping on the terrace, so these rates may be tenfold off or more)", "note": "The barrier is under 3 kT from 25 °C in r²SCAN+rVV10 and RPBE, and from 250 °C in PBEsol. The motion is then no longer by separate hops, and the rate is only a scale.", "r²SCAN+rVV10": "1.0e11, 1.8e11, 3.3e11, 4.6e11", "PBEsol": "2.3e10, 5.4e10, 1.4e11, 2.4e11", "RPBE": "1.8e11, 2.7e11, 4.5e11, 5.9e11", "fastest_over_slowest": "7.6, 5, 3.2, 2.5"}}, "sites_and_saddles_in_r²SCAN+rVV10": {"terrace site": {"nearest_neighbours_A": "1 Mg at 2.70", "distance_beyond_the_edge's_row_A": -5.46, "height_over_the_edge's_row_A": 2.03, "most_displaced_atom_of_the_slab": "Mg, by 0.76 Å", "adatom's_Hirshfeld_moment_muB": 2.21, "cell's_moment_muB": 2.59, "change_in_the_work_function_eV": -0.25, "atoms_around_the_adatom_A": "Zr 0.00 0.00 0.00; Mg 0.00 0.66 -2.62; Mg 1.53 -2.10 -2.22; Mg -1.53 -2.10 -2.22; Mg 1.52 2.92 -1.05; Mg -1.52 2.92 -1.05; Mg 3.07 0.42 -1.69; Mg -3.07 0.42 -1.69"}, "saddle on the terrace": {"energy_over_the_terrace_site_eV": 0.107, "nearest_neighbours_A": "1 Mg at 2.86, 1 Mg at 2.97, 1 Mg at 3.05", "distance_beyond_the_edge's_row_A": -4.88, "height_over_the_edge's_row_A": 2.18, "most_displaced_atom_of_the_slab": "Mg, by 0.34 Å", "adatom's_Hirshfeld_moment_muB": 2.44, "cell's_moment_muB": 2.92, "change_in_the_work_function_eV": -0.28, "adatom's_rough_share_of_the_motion_along_the_path": 0.66, "atoms_around_the_adatom_A": "Zr 0.00 0.00 0.00; Mg -1.44 0.02 -2.47; Mg 1.89 0.01 -2.28; Mg 0.28 2.62 -1.55; Mg 0.24 -2.58 -2.45; Mg -2.84 2.51 -1.34"}, "site at the brink": {"energy_over_the_terrace_site_eV": -0.044, "nearest_neighbours_A": "1 Mg at 2.69", "distance_beyond_the_edge's_row_A": -2.54, "height_over_the_edge's_row_A": 1.96, "most_displaced_atom_of_the_slab": "Mg, by 0.83 Å", "adatom's_Hirshfeld_moment_muB": 2.17, "cell's_moment_muB": 2.49, "change_in_the_work_function_eV": -0.26, "atoms_around_the_adatom_A": "Zr 0.00 0.00 0.00; Mg 0.00 0.38 -2.66; Mg 1.50 2.70 -1.18; Mg -1.50 2.70 -1.18; Mg -3.06 0.23 -1.67; Mg 3.07 0.23 -1.67; Mg -1.54 -2.29 -2.24; Mg 1.54 -2.29 -2.24"}, "saddle of the descent by a hop": {"energy_over_the_terrace_site_eV": 0.825, "nearest_neighbours_A": "1 Mg at 2.93, 1 Mg at 2.94", "distance_beyond_the_edge's_row_A": 1.13, "height_over_the_edge's_row_A": 2.0, "most_displaced_atom_of_the_slab": "Mg, by 0.16 Å", "adatom's_Hirshfeld_moment_muB": 2.78, "cell's_moment_muB": 2.7, "change_in_the_work_function_eV": -0.34, "adatom's_rough_share_of_the_motion_along_the_path": 0.94, "atoms_around_the_adatom_A": "Zr 0.00 0.00 0.00; Mg 1.65 -0.65 -2.33; Mg -1.71 -0.65 -2.31; Mg -0.03 -3.21 -2.59; Mg 1.56 1.93 -4.07; Mg -1.61 1.92 -4.07"}, "saddle of the descent by exchange": {"energy_over_the_terrace_site_eV": 0.026, "nearest_neighbours_A": "1 Mg at 2.79, 1 Mg at 3.01, 1 Mg at 3.13", "distance_beyond_the_edge's_row_A": -1.93, "height_over_the_edge's_row_A": 2.08, "most_displaced_atom_of_the_slab": "Mg, by 0.55 Å", "adatom's_Hirshfeld_moment_muB": 2.29, "cell's_moment_muB": 2.47, "change_in_the_work_function_eV": -0.29, "adatom's_rough_share_of_the_motion_along_the_path": 0.66, "atoms_around_the_adatom_A": "Zr 0.00 0.00 0.00; Mg 0.88 -0.28 -2.63; Mg -0.84 2.44 -1.55; Mg -2.35 -0.22 -2.06; Mg 2.22 2.15 -1.37; Mg -0.78 -2.83 -2.52"}, "site at the step's foot": {"energy_over_the_terrace_site_eV": -0.891, "nearest_neighbours_A": "2 Mg at 3.00, 3 Mg at 3.11", "distance_beyond_the_edge's_row_A": 2.81, "height_over_the_edge's_row_A": -0.14, "most_displaced_atom_of_the_slab": "Mg, by 0.17 Å", "adatom's_Hirshfeld_moment_muB": 2.06, "cell's_moment_muB": 2.21, "change_in_the_work_function_eV": -0.11, "atoms_around_the_adatom_A": "Zr 0.00 0.00 0.00; Mg 1.63 -0.21 -2.51; Mg -1.63 -0.21 -2.51; Mg 1.60 -2.63 -0.41; Mg -1.61 -2.62 -0.41; Mg 0.00 2.47 -1.89; Mg 0.00 -2.84 -3.09"}, "saddle along the step's foot": {"energy_over_the_terrace_site_eV": -0.633, "nearest_neighbours_A": "1 Mg at 2.82, 1 Mg at 3.00, 2 Mg at 3.21", "distance_beyond_the_edge's_row_A": 3.0, "height_over_the_edge's_row_A": -0.26, "most_displaced_atom_of_the_slab": "Mg, by 0.47 Å", "adatom's_Hirshfeld_moment_muB": 1.94, "cell's_moment_muB": 1.89, "change_in_the_work_function_eV": -0.09, "adatom's_rough_share_of_the_motion_along_the_path": 0.83, "atoms_around_the_adatom_A": "Zr 0.00 0.00 0.00; Mg 0.00 -0.48 -2.78; Mg 0.00 -2.98 -0.38; Mg -1.55 2.23 -1.72; Mg 1.55 2.23 -1.72; Mg -3.08 -0.39 -2.14; Mg 3.08 -0.39 -2.14"}, "rearranged structure": {"energy_over_the_terrace_site_eV": -1.593, "nearest_neighbours_A": "1 Mg at 3.05, 1 Mg at 3.07, 1 Mg at 3.08, 1 Mg at 3.09, 2 Mg at 3.16, 1 Mg at 3.18, 1 Mg at 3.19", "distance_beyond_the_edge's_row_A": 0.23, "height_over_the_edge's_row_A": -0.07, "most_displaced_atom_of_the_slab": "Mg, by 3.24 Å, with its neighbours 1 Zr at 3.05, 2 Mg at 3.06, 1 Mg at 3.13, 1 Mg at 3.15 Å", "adatom's_Hirshfeld_moment_muB": 1.65, "cell's_moment_muB": 2.35, "change_in_the_work_function_eV": -0.02, "atoms_around_the_adatom_A": "Zr 0.00 0.00 0.00; Mg -1.60 2.53 0.60; Mg 1.55 -0.35 -2.62; Mg -1.61 -0.34 -2.60; Mg -0.03 2.34 -2.02; Mg -3.15 -0.14 0.13; Mg 3.15 -0.24 0.06; Mg 1.53 -2.75 -0.47; Mg -1.59 -2.72 -0.46"}}, "clean_surface": {"work_function_eV": {"r²SCAN+rVV10": 3.79, "PBEsol": 3.72, "RPBE": 3.6}}, "free_atom": {"moment_muB": {"r²SCAN+rVV10": 4.0, "PBEsol": 4.0, "RPBE": 2.0}, "note": "Each is that method's lowest state, while the real atom has 2 unpaired electrons (by ASE's table)."}, "notes_on_the_results": {"doubts": ["The search met a structure in which the atom has gone beneath the surface, or displaced or reacted with its atoms, and which is 0.70 eV lower in r²SCAN+rVV10 and 0.86 eV lower in PBEsol. So any barriers are those of a metastable adatom. In r²SCAN+rVV10 that structure is the exchange's end."]}, "run_times": ["r²SCAN+rVV10 relaxation of a bulk metal in the DFT code (2 atoms): 15 s on 8 vCPUs (AMD EPYC).", "r²SCAN+rVV10 relaxation of a clean slab (108 atoms): 662 s on 16 vCPUs (Intel Xeon 6975P-C).", "search for sites and paths on the learned potential PET-MAD-S v1.6.0 (109 atoms): 429 s on 8 vCPUs (AMD EPYC).", "r²SCAN+rVV10 single points that steer the search in the DFT code, 9 runs (109 atoms): 16 to 24 s each on one H100.", "search for sites and paths on the learned potential PET-OMat-S v1.0.0, corrected to the DFT points so far, 8 runs (109 atoms): 132 to 368 s each on 8 vCPUs (AMD EPYC, Intel Xeon).", "r²SCAN+rVV10 points that settle a minimum, and its search for lower states, in the DFT code, 5 runs (109 atoms): 37 to 43 s each on one H100.", "r²SCAN+rVV10 points that settle a saddle, and its search for lower states, in the DFT code, 4 runs (109 atoms): 65 to 112 s each on one H100.", "r²SCAN+rVV10 single point of a clean slab, with the search for lower states, in the DFT code (108 atoms): 617 s on 16 vCPUs (AMD EPYC).", "r²SCAN+rVV10 states of a free atom in the DFT code (1 atoms): 291 s on 8 vCPUs (AMD EPYC).", "r²SCAN+rVV10 single points for the adatom's vibrations in the DFT code, 6 runs (109 atoms): 47 to 56 s each on one H100.", "PBEsol relaxation of a bulk metal in the DFT code (2 atoms): 7 s on 8 vCPUs (AMD EPYC).", "PBEsol relaxation of a clean slab, 2 runs (108 atoms): 31 to 399 s each on 16 vCPUs (AMD EPYC, AMD EPYC 9755).", "PBEsol single point of a clean slab, with the search for lower states, in the DFT code (108 atoms): 446 s on 16 vCPUs (Intel Xeon 6975P-C).", "PBEsol states of a free atom in the DFT code (1 atoms): 100 s on 8 vCPUs (AMD EPYC).", "PBEsol points that settle a minimum, and its search for lower states, in the DFT code, 4 runs (109 atoms): 30 to 46 s each on one H100.", "PBEsol points that settle a saddle, and its search for lower states, in the DFT code, 6 runs (109 atoms): 30 to 76 s each on one H100.", "PBEsol single points that steer the search in the DFT code, 2 runs (109 atoms): 16 to 20 s each on one H100.", "RPBE relaxation of a bulk metal in the DFT code (2 atoms): 7 s on 8 vCPUs (AMD EPYC).", "RPBE relaxation of a clean slab, 2 runs (108 atoms): 67 to 487 s each on 16 vCPUs (Intel Xeon).", "RPBE single point of a clean slab, with the search for lower states, in the DFT code (108 atoms): 505 s on 16 vCPUs (AMD EPYC 9755).", "RPBE states of a free atom in the DFT code (1 atoms): 22 s on 8 vCPUs (AMD EPYC).", "RPBE points that settle a minimum, and its search for lower states, in the DFT code, 3 runs (109 atoms): 27 to 41 s each on one H100.", "RPBE points that settle a saddle, and its search for lower states, in the DFT code, 4 runs (109 atoms): 41 to 55 s each on one H100."]}